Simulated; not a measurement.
{"formula": "Sc2Co2Ge", "space_group": "Immm", "property": "band gap", "method": {"name": "HSE06, without phonons or spin–orbit coupling", "program": "dft", "known_error": "In our tests HSE06 closed several narrow gaps, of up to 0.3 eV, and an optical one of 0.75 eV. A zero can also be false where the real crystal has a lower symmetry."}, "notes": ["The remaining notes are on the crystal's structure and ground state.", "r²SCAN puts the magnetic metals Cr, Fe and Co too low in energy beside many of their compounds, so one that has been made can seem unstable, most of all where that element is among its competing phases.", "r²SCAN can give a metal moments that are too large, or that the real one lacks, and can choose the wrong order."], "values": {"band_gap_eV": 0.0}, "structure": {"cell": {"a": 3.972, "b": 5.045, "c": 7.857}, "sites": [["Sc", "4i", 0, 0, 0.2961], ["Co", "4g", 0, 0.2799, 0], ["Ge", "2b", 0, 0.5, 0.5]], "relaxed_in": "r²SCAN", "starting_structure": "a calculated one from the Alexandria database"}, "ground_state": {"method": "r²SCAN", "program": "dft", "energy_above_hull_meV_per_atom": 100, "band_gap_eV": 0.0, "magnetic_order": "ferromagnetic"}, "notes_on_the_results": {"notes": ["Neither spin has a gap at the Fermi level in HSE06."]}, "run_times": {"this_property": ["HSE06 single point with band energies (5 atoms, 245 k-points, bands at 15 k-points, spin-polarised): 37 s on 16 vCPUs (AMD EPYC).", "HSE06 single point (5 atoms, 245 k-points, spin-polarised): 30 s on 16 vCPUs (AMD EPYC).", "Together these used 18 vCPU-minutes."]}}